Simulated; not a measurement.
{"formula": "Cu2Br3F", "space_group": "C2/m", "property": "magnetic ordering temperature, exchange couplings and magnons", "method": {"name": "r²SCAN+U+rVV10 (U = 3 eV on Cu) fit to collinear orders' energies, with a classical Monte Carlo", "program": "The DFT code and UppASD 6.0.2", "known_error": "Our tests had too few crystals with such spins to give its error."}, "notes": ["These values belong to the calculated collinear order, which may well not be the real one, and another order would have others.", "The couplings are from the energies of collinear orders, with the relaxed crystal held. 33 runs were made, in cells of up to 36 atoms. The k-meshes have 100 to 240 points.", "Without a U, this fit gave KCuF₃ five times its measured temperature, so with spins on Cu its temperatures may be far too high.", "The model leaves out anisotropy, which can hold a collinear order against a small gain.", "The Curie–Weiss temperature is much rougher than an ordering temperature, and can have the wrong sign where couplings compete.", "A coupling's neighbours are the number of such pairs that an atom of its first site has, on average.", "With the same couplings, quantum spins S would have mean-field and Curie–Weiss temperatures (S + 1)/S times as large as these classical ones.", "With a U the couplings and magnons may still be too strong. Classical spins order too low, which can hide that in the temperature.", "An element's sites are numbered as they come in the structure.", "The remaining notes are on the crystal's structure and ground state.", "In our tests on five chlorides and bromides, the gap in r²SCAN with a U was up to 1.5 eV too narrow. We have tested no fluoride, whose gap may be several eV too narrow.", "r²SCAN+U+rVV10 can choose the wrong magnetic order, or give one to a crystal that really has none."], "caution": "Some of these results are doubtful; see the notes after them.", "values": {"neel_temperature_K": null, "mean_field_temperature_K": null, "curie_weiss_temperature_K": -122, "model_keeps_the_order": false, "magnon_bandwidth_meV": null, "mean_spins_with_what_they_induce_μB": {"Cu1": 1.0, "Cu2": 1.0}, "chief_couplings": [{"pair": "Cu1–Cu1", "distance_Å": 3.38, "neighbours": 2, "spins": "parallel", "J_meV": 5.7}, {"pair": "Cu1–Cu1", "distance_Å": 4.13, "neighbours": 2, "spins": "parallel", "J_meV": 1.0}, {"pair": "Cu1–Cu1", "distance_Å": 6.32, "neighbours": 2, "spins": "parallel", "J_meV": 0.6}, {"pair": "Cu1–Cu1", "distance_Å": 6.6, "neighbours": 1, "spins": "opposed", "J_meV": -2.5}, {"pair": "Cu1–Cu1", "distance_Å": 6.77, "neighbours": 2, "spins": "parallel", "J_meV": -20.5}, {"pair": "Cu1–Cu1", "distance_Å": 7.08, "neighbours": 1, "spins": "opposed", "J_meV": -12.2}, {"pair": "Cu1–Cu1", "distance_Å": 7.42, "neighbours": 2, "spins": "opposed", "J_meV": 2.7}, {"pair": "Cu2–Cu2", "distance_Å": 3.38, "neighbours": 2, "spins": "parallel", "J_meV": -0.8}, {"pair": "Cu2–Cu2", "distance_Å": 3.58, "neighbours": 2, "spins": "parallel", "J_meV": 0.28}, {"pair": "Cu2–Cu2", "distance_Å": 5.98, "neighbours": 2, "spins": "parallel", "J_meV": -1.1}, {"pair": "Cu2–Cu2", "distance_Å": 6.32, "neighbours": 1, "spins": "opposed", "J_meV": 1.3}, {"pair": "Cu2–Cu2", "distance_Å": 6.77, "neighbours": 2, "spins": "parallel", "J_meV": -5.0}, {"pair": "Cu2–Cu2", "distance_Å": 7.17, "neighbours": 2, "spins": "opposed", "J_meV": 0.8}, {"pair": "Cu1–Cu2", "distance_Å": 3.44, "neighbours": 2, "spins": "parallel", "J_meV": -0.01}, {"pair": "Cu1–Cu2", "distance_Å": 5.89, "neighbours": 2, "spins": "parallel", "J_meV": -0.27}, {"pair": "Cu1–Cu2", "distance_Å": 6.24, "neighbours": 2, "spins": "opposed", "J_meV": -0.06}, {"pair": "Cu1–Cu2", "distance_Å": 7.07, "neighbours": 1, "spins": "opposed", "J_meV": -7.9}, {"pair": "Cu1–Cu2", "distance_Å": 7.33, "neighbours": 1, "spins": "opposed", "J_meV": -1.5}, {"pair": "Cu1–Cu2", "distance_Å": 11.06, "neighbours": 2, "spins": "parallel", "J_meV": 0.8}]}, "structure": {"cell": {"a": 18.582, "b": 3.383, "c": 12.638, "beta": 136.61}, "sites": [["Cu", "4i", 0.1024, 0, 0.3491], ["Cu", "4i", 0.3724, 0, 0.1493], ["Br", "4i", 0.2095, 0, 0.8269], ["Br", "4i", 0.3507, 0, 0.7257], ["Br", "4i", 0.4273, 0, 0.5485], ["F", "4i", 0.0738, 0, 0.8658]], "relaxed_in": "r²SCAN+U+rVV10 (U = 3 eV on Cu)", "starting_structure": "a calculated one from the Alexandria database"}, "ground_state": {"method": "r²SCAN+U+rVV10", "program": "dft", "energy_above_hull_meV_per_atom": 88, "magnetic_order": "antiferromagnetic"}, "notes_on_the_results": {"notes": ["They are fitted to E = −Σ J e·e over pairs of unit vectors, so a positive J favours parallel spins. There are 23 couplings, out to 11.1 Å, which take in those of longer bonds. Of the couplings, 4 are too small to tell from none, and taken as none. The fit misses the energies by 0.08 meV per spin, where those energies span 23 meV per spin. One of the orders lies 7.0 meV per spin below the calculated order.", "All of one atom's couplings add up to: Cu1 −6.99, Cu2 −5.99 meV. In such a sum each counts as positive where it favours this order. In the model, parallel spins lie 13 meV per spin above this order, with the structure held.", "Cooled in UppASD, the model ends in a spiral or canted state, 25 meV per spin below this order. In that state the Cu1–Cu1 pairs at 6.77 Å that are parallel in this order have a mean cosine of −0.99, and the Cu2–Cu2 pairs at 6.77 Å that are parallel in this order have a mean cosine of −0.99.", "In a classical Monte Carlo (UppASD) the cooled state orders at 84 K, against 220 K in mean field. Since that state isn't the collinear order that was calculated, neither of its temperatures is given as a value. In one direction its order has next to no stiffness, since its layers or chains are hardly coupled or since couplings cancel, and a lone layer or chain of such spins never quite orders. So the Monte Carlo's figure is only an estimate: the temperature at which the order spreads across the finite sample that was simulated, or across one of its layers. Whether and where the real crystal orders would depend on its anisotropy and on quantum fluctuations, which are left out."]}, "run_times": {"this_property": ["r²SCAN+U+rVV10 single point, 33 runs (spin-polarised): from 18 s (12 atoms, 240 k-points) to 13 min (36 atoms, 100 k-points) on 16 vCPUs (Intel Xeon), summing to 1.8 h.", "UppASD, classical Heisenberg Monte Carlo temperature scan with the model's ground state (8 spins and 86 couplings per cell, supercells of some thousands of spins): 33 s on 16 vCPUs (AMD EPYC).", "Together these used 29 vCPU-hours."]}}